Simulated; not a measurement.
{"formula": "C12H8N2O5", "space_group": "C2/c", "property": "electric field gradients and quadrupole couplings", "method": {"name": "r²SCAN+rVV10", "program": "dft", "known_error": "In our tests on 74 crystals, 83 quadrupole couplings of various elements lay typically 10% from the measured ones, and within 25% four times in five, though small ones can be far off."}, "notes": ["The gradients are for atoms at rest. Vzz is the tensor's principal value of largest size. A coupling is the size of eQVzz/h, for the isotope's tabulated quadrupole moment Q (Stone, IAEA, INDC(NDS)-0833, 2021). A site's number counts its element's sites in the structure's order.", "Our tests had no ²H, and no ¹⁴N in a molecule. Where water or a CH₃, NH₃ or NH₄ group turns, a measured coupling is an average, and can be far smaller.", "The remaining notes are on the crystal's structure and ground state.", "In a crystal of molecules, the gap in r²SCAN+rVV10 was typically 35 to 45% narrower than by G₀W₀ in our tests."], "caution": "Some of these results are doubtful; see the notes after them.", "structure": {"cell": {"a": 12.288, "b": 9.175, "c": 9.514, "beta": 92.59}, "sites": [["C", "8f", 0.0088, 0.2482, 0.0894], ["C", "8f", 0.0317, 0.3143, 0.5322], ["C", "8f", 0.0407, 0.1208, 0.3653], ["C", "8f", 0.1202, 0.2521, 0.6064], ["C", "8f", 0.1282, 0.0573, 0.4411], ["C", "8f", 0.1683, 0.1232, 0.5635], ["H", "8f", 0.0057, 0.4112, 0.9274], ["H", "8f", 0.079, 0.293, 0.1471], ["H", "8f", 0.1639, 0.0427, 0.9035], ["H", "8f", 0.2369, 0.077, 0.6237], ["O", "4e", 0, 0.0461, 0.25], ["O", "8f", 0.1333, 0.4529, 0.7505], ["O", "8f", 0.2306, 0.2636, 0.8088], ["N", "8f", 0.1641, 0.3271, 0.7299]], "relaxed_in": "r²SCAN+rVV10", "starting_structure": "a measured one from the Crystallography Open Database"}, "values": {"sites": {"C1": {"Vzz_1e21_V_per_m2": 2.54, "asymmetry": 0.3}, "C2": {"Vzz_1e21_V_per_m2": 3.4, "asymmetry": 0.24}, "C3": {"Vzz_1e21_V_per_m2": -4.0, "asymmetry": 0.24}, "C4": {"Vzz_1e21_V_per_m2": -2.8, "asymmetry": 0.91}, "C5": {"Vzz_1e21_V_per_m2": 2.46, "asymmetry": 0.26}, "C6": {"Vzz_1e21_V_per_m2": 3.54, "asymmetry": 0.29}, "H1": {"Vzz_1e21_V_per_m2": 2.83, "asymmetry": 0.04, "isotope": "2H", "quadrupole_coupling_size_MHz": 0.196, "highest_NQR_line_MHz": 0.149}, "H2": {"Vzz_1e21_V_per_m2": 2.81, "asymmetry": 0.08, "isotope": "2H", "quadrupole_coupling_size_MHz": 0.194, "highest_NQR_line_MHz": 0.15}, "H3": {"Vzz_1e21_V_per_m2": 2.77, "asymmetry": 0.07, "isotope": "2H", "quadrupole_coupling_size_MHz": 0.192, "highest_NQR_line_MHz": 0.147}, "H4": {"Vzz_1e21_V_per_m2": 2.72, "asymmetry": 0.03, "isotope": "2H", "quadrupole_coupling_size_MHz": 0.188, "highest_NQR_line_MHz": 0.142}, "O1": {"Vzz_1e21_V_per_m2": 17.1, "asymmetry": 0.6, "isotope": "17O", "quadrupole_coupling_size_MHz": 10.6, "highest_NQR_line_MHz": 3.0}, "O2": {"Vzz_1e21_V_per_m2": -21.9, "asymmetry": 0.72, "isotope": "17O", "quadrupole_coupling_size_MHz": 13.6, "highest_NQR_line_MHz": 3.75}, "O3": {"Vzz_1e21_V_per_m2": -22.1, "asymmetry": 0.69, "isotope": "17O", "quadrupole_coupling_size_MHz": 13.7, "highest_NQR_line_MHz": 3.82}, "N": {"Vzz_1e21_V_per_m2": -2.47, "asymmetry": 0.17, "Vzz_axis": "at 61° to its shortest bond (to O)", "isotope": "14N", "quadrupole_coupling_size_MHz": 1.22, "highest_NQR_line_MHz": 0.965}}}, "ground_state": {"method": "r²SCAN+rVV10", "program": "dft", "energy_above_hull_meV_per_atom": 482, "magnetic_order": "none"}, "notes_on_the_results": {"notes": ["By Löwdin's projections, N's p orbital along the axis of Vzz holds 1.13 electrons, and the two across it 1.06 each on average. These counts move charge from anions to cations, so they compare only between sites with like neighbours, and to about 0.03 electron. In our tests an imbalance of under 0.2 electron followed the gradient poorly.", "Where the asymmetry is near 1, Vzz's sign and axis say little."]}, "run_times": {"this_property": ["r²SCAN+rVV10 single point with electric field gradients (54 atoms, 72 k-points): 14 s on 16 vCPUs (AMD EPYC).", "r²SCAN+rVV10 single point (54 atoms, 72 k-points): 21 s on 16 vCPUs (AMD EPYC).", "Together these used 9.3 vCPU-minutes."]}}